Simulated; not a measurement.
{"formula": "C12H13BrO3", "space_group": "P2_1", "property": "band gap", "method": {"name": "HSE06, without phonons or spin–orbit coupling, but for the values that name the coupling", "program": "dft", "known_error": "In our tests on crystals of molecules or rare-gas atoms, HSE06's gap was 2 to 4.6 eV narrower than our G₀W₀'s and 3.8 narrower than one measured band gap, though 0.3 above one edge of absorption."}, "notes": ["HSE06's band edges were sought on its k-mesh, at points where the ground state's bands lie at or near their edges, and where its own levels pointed to a narrower gap. So a place that symmetry doesn't fix is usually taken from those bands, and is only rough.", "Coordinates of k are in the reciprocal axes of the conventional cell."], "structure": {"cell": {"a": 5.681, "b": 7.561, "c": 12.499, "beta": 100.33}, "sites": [["C", "2a", 0.0151, 0, 0.2008], ["C", "2a", 0.0562, 0.1088, 0.1164], ["C", "2a", 0.0501, 0.6658, 0.2257], ["C", "2a", 0.0776, 0.4556, 0.3897], ["C", "2a", 0.0992, 0.7462, 0.9212], ["C", "2a", 0.1814, 0.5346, 0.7494], ["C", "2a", 0.1765, 0.8454, 0.2352], ["C", "2a", 0.2096, 0.5517, 0.3103], ["C", "2a", 0.2964, 0.7744, 0.8724], ["C", "2a", 0.3257, 0.6508, 0.4963], ["C", "2a", 0.3386, 0.6717, 0.7854], ["C", "2a", 0.3692, 0.6877, 0.3826], ["H", "2a", 0.0279, 0.6109, 0.1438], ["H", "2a", 0.0656, 0.8295, 0.9873], ["H", "2a", 0.1133, 0.9353, 0.6416], ["H", "2a", 0.128, 0.181, 0.7537], ["H", "2a", 0.1001, 0.2214, 0.4583], ["H", "2a", 0.2116, 0.0867, 0.0787], ["H", "2a", 0.2114, 0.4549, 0.6809], ["H", "2a", 0.3218, 0.8443, 0.1873], ["H", "2a", 0.3134, 0.457, 0.2726], ["H", "2a", 0.3247, 0.7714, 0.5438], ["H", "2a", 0.4578, 0.5589, 0.5397], ["H", "2a", 0.4924, 0.6954, 0.747], ["H", "2a", 0.4412, 0.179, 0.624], ["O", "2a", 0.0898, 0.5738, 0.4803], ["O", "2a", 0.1956, 0.2972, 0.4193], ["O", "2a", 0.2775, 0.8585, 0.3481], ["Br", "2a", 0.4844, 0.4555, 0.0693]], "relaxed_in": "r²SCAN+rVV10", "starting_structure": "a measured one from the Crystallography Open Database"}, "values": {"band_gap_eV": 5.16, "gap_type": "direct", "valence_top_at": "near k = (0.47, 0.39, 0.28)", "conduction_bottom_at": "near k = (0.47, 0.39, 0.28)", "least_direct_gap_eV": 5.16, "band_gap_with_spin_orbit_eV": 5.15}, "ground_state": {"method": "r²SCAN+rVV10", "program": "dft", "energy_above_hull_meV_per_atom": 213, "band_gap_eV": 4.28, "magnetic_order": "none"}, "notes_on_the_results": {"notes": ["The valence bands are as high at a point near k = (0.5, 0.33, 0), to within 0.01 eV.", "The gap with spin–orbit coupling is HSE06's, less the 0.01 eV that the coupling takes from the gap in r²SCAN on this structure.", "The remaining notes are on the crystal's structure and ground state.", "Its volume ends 7% smaller than in the measured structure from which it began. The calculation leaves out thermal and zero-point expansion."]}, "run_times": {"this_property": ["HSE06 single point with band energies (58 atoms, 18 k-points, bands at 8 k-points): 1.9 min on 16 vCPUs (Intel Xeon).", "r²SCAN single point, 2 runs (58 atoms): 14 s (24 k-points) and 29 s (72 k-points) on 16 vCPUs (Intel Xeon).", "r²SCAN single point with band energies, 3 runs (58 atoms, 24 k-points): from 14 s (bands at 39 k-points) to 50 s (bands at 75 k-points) on 16 vCPUs, summing to 85 s.", "r²SCAN+SOC single point with band energies (58 atoms, 24 k-points, with a search for the band edges over many further k-points): 2.0 min on 16 vCPUs (AMD EPYC).", "Together these used 97 vCPU-minutes.", "Of these, the runs added for a study of the band edges with spin–orbit coupling (methods run: r²SCAN, r²SCAN+SOC) used 66 vCPU-minutes.", "A calculation may also rest on runs that weren't added for it."]}}